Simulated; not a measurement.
{"formula": "Li2InIO6", "space_group": "R3", "property": "effective masses", "method": {"name": "r²SCAN without spin–orbit coupling or phonons, as the bare bands' conductivity masses, averaged over each edge's carriers at 300 K", "program": "The DFT code and BoltzTraP2 26.3.1", "known_error": "We have no test on bands as narrow as its holes', whose masses depend strongly on the functional, and whose real carriers often hop as small polarons, while in our tests the electrons' masses of 12 semiconductors were 8% off HSE06's."}, "notes": ["A carrier's mass is the harmonic mean over directions.", "The distance to the next band is the least at one k-point, among the states within 0.1 eV of the edge.", "Coordinates of k are in the reciprocal axes of the conventional cell.", "The remaining notes are on the crystal's structure and ground state.", "The gap of an oxide of Zn, Cd, In or tetravalent Sn in r²SCAN is often half the real one."], "structure": {"cell": {"a": 5.157, "c": 13.816}, "sites": [["Li", "3a", 0, 0, 0], ["Li", "3a", 0, 0, 0.4884], ["In", "3a", 0, 0, 0.2113], ["I", "3a", 0, 0, 0.7033], ["O", "9b", 0, 0.7103, 0.6197], ["O", "9b", 0.0145, 0.3722, 0.4425]], "relaxed_in": "r²SCAN", "starting_structure": "a calculated one from the Alexandria database"}, "values": {"electron_mass_mₑ": 0.51, "electron_masses_by_direction_mₑ": {"in the ab plane": 0.56, "along c": 0.42}, "electron_density_of_states_mass_mₑ": 0.5, "effective_density_of_conduction_states_at_300_K_per_cm3": 8.8e+18, "conduction_bottom_at": "Γ", "distance_to_the_next_conduction_band_eV": 4.57, "hole_mass_mₑ": 4.8, "hole_masses_by_direction_mₑ": {"in the ab plane": 5.3, "along c": 3.9}, "hole_density_of_states_mass_mₑ": 9.9, "effective_density_of_valence_states_at_300_K_per_cm3": 7.8e+20, "valence_top_at": "zone-boundary point k = (0, 0.5, 1)", "distance_to_the_next_valence_band_eV": 0.04}, "ground_state": {"method": "r²SCAN", "program": "dft", "energy_above_hull_meV_per_atom": 0, "magnetic_order": "none"}, "run_times": {"this_property": ["r²SCAN single point with band energies (10 atoms, 98 k-points, bands at 78 k-points): 13 s on 4 vCPUs (Intel Xeon).", "r²SCAN single point with band energies, 4 runs (10 atoms, 98 k-points): from 8 s (bands at 230 k-points) to 17 s (bands at 320 k-points) on 16 vCPUs (Intel Xeon), summing to 44 s.", "BoltzTraP2, band interpolation and Boltzmann transport (10 atoms, 4 bands, 571 irreducible k-points): 10 s on 4 vCPUs (AMD EPYC).", "Together these used 13 vCPU-minutes."]}}